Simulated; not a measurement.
{"formula": "Cu2MoO4(SeO3)", "space_group": "P2_1/c", "property": "electronic permittivity and Born charges", "method": {"name": "HSE06 perturbation theory, with the ions held, on the structure from r²SCAN+rVV10, in its magnetic order", "program": "dft", "known_error": "In our tests of HSE06 on 15 magnetic insulators, beside four in which it gave no value or didn't finish, the electronic permittivity was typically 6% from the measured one, and no crystal's mean error was much over 10%, except in two compounds of Eu, whose values were 20 and 51% too high, but no tested crystal was made of layers or chains."}, "notes": ["The indices and the reflectance, at normal incidence, hold well below the gap and above the vibrations, and the polarisability is by Clausius and Mossotti's relation. A single permittivity is a mean over directions, and the single index and the reflectance follow from the mean electronic permittivity. The principal indices are listed lowest first, and the birefringence is their spread.", "Tensors have x along a and y in the plane of a and b, and a Born tensor is that of the atom at its site's listed position, with a row for each direction of the field. An element's sites are numbered in the structure's order.", "The structure's stability wasn't tested in HSE06.", "The remaining notes are on the crystal's structure and ground state.", "r²SCAN binds monovalent Cu in oxides too weakly against divalent Cu and the metal, by about 0.1 eV for each Cu atom in our test against measurement. So it makes Cu₂O unstable against CuO and Cu, though the real one is stable.", "Without a U, the gap in r²SCAN+rVV10 of a compound with moments on an open d shell can be several times too narrow.", "r²SCAN+rVV10 can choose the wrong magnetic order, or give one to a crystal that really has none."], "caution": "Some of these results are doubtful; see the notes after them.", "values": {"electronic_permittivity": 3.85, "refractive_index": 1.96, "principal_refractive_indices": [1.857, 1.996, 2.03], "birefringence": 0.173, "reflectance_below_the_gap": 0.106, "electronic_polarisability_Å3_per_formula_unit": 17.0, "electronic_permittivity_tensor": [[3.49, 0, -0.16], [0, 3.99, 0], [-0.16, 0, 4.08]], "born_charges_e": [{"site": "Cu1", "mean": 2.41, "tensor": [[2.0, 0.05, -0.24], [-0.58, 2.38, -0.08], [-0.03, 0.09, 2.86]]}, {"site": "Cu2", "mean": 2.46, "tensor": [[2.24, 0.19, -0.16], [-0.48, 2.41, -0.24], [-0.38, 0.01, 2.73]]}, {"site": "Mo", "mean": 4.39, "tensor": [[4.21, 0.05, -0.05], [-0.24, 4.54, -0.06], [0.02, -0.12, 4.42]]}, {"site": "Se", "mean": 3.12, "tensor": [[2.12, 0.33, -0.37], [0.3, 3.82, 0.02], [-0.36, 0.02, 3.41]]}, {"site": "O1", "mean": -1.72, "tensor": [[-1.38, -0.13, 0.06], [-0.21, -1.36, -0.98], [-0.54, -0.75, -2.43]]}, {"site": "O2", "mean": -1.74, "tensor": [[-1.88, -0.49, 0.23], [-0.74, -1.38, 0.76], [0.83, 0.6, -1.96]]}, {"site": "O3", "mean": -1.86, "tensor": [[-0.91, 0.01, 0.18], [-0.36, -3.21, -0.09], [0.16, 0.01, -1.45]]}, {"site": "O4", "mean": -2.01, "tensor": [[-1.28, -1.05, 0.1], [-1.31, -3.25, -0.34], [0.08, -0.29, -1.5]]}, {"site": "O5", "mean": -1.68, "tensor": [[-0.64, -0.25, -0.24], [-0.22, -1.59, -1.15], [-0.23, -1.17, -2.82]]}, {"site": "O6", "mean": -1.68, "tensor": [[-1.3, -0.65, 1.0], [-0.66, -1.52, 0.89], [1.01, 0.95, -2.21]]}, {"site": "O7", "mean": -1.69, "tensor": [[-3.2, 0.3, -0.52], [0.26, -0.83, -0.06], [-0.58, -0.11, -1.04]]}]}, "structure": {"cell": {"a": 8.055, "b": 8.986, "c": 8.349, "beta": 104.83}, "sites": [["Cu", "4e", 0.1858, 0.008, 0.4728], ["Cu", "4e", 0.1882, 0.0073, 0.1192], ["Mo", "4e", 0.3792, 0.7082, 0.343], ["Se", "4e", 0.184, 0.1736, 0.7952], ["O", "4e", 0.0645, 0.1146, 0.6065], ["O", "4e", 0.0646, 0.109, 0.9222], ["O", "4e", 0.1129, 0.1418, 0.2788], ["O", "4e", 0.2832, 0.6053, 0.8206], ["O", "4e", 0.3192, 0.6022, 0.16], ["O", "4e", 0.3275, 0.6075, 0.5047], ["O", "4e", 0.3995, 0.2295, 0.1071]], "relaxed_in": "r²SCAN+rVV10", "starting_structure": "a measured one from the Crystallography Open Database"}, "ground_state": {"method": "r²SCAN+rVV10", "program": "dft", "energy_above_hull_meV_per_atom": 19, "magnetic_order": "antiferromagnetic"}, "notes_on_the_results": {"notes": ["Light that passes straight through the layers has indices of 1.996 and 2.030, which differ by 0.034.", "Where the gap without exact exchange is narrow or closed, as it is here, HSE06's electronic permittivity can be far off."]}, "run_times": {"this_property": ["HSE06 single point (44 atoms, 16 k-points, spin-polarised): 4.2 min on 16 vCPUs (Intel Xeon).", "HSE06 DFPT permittivity and Born charges with their ground state (44 atoms, 16 k-points, further k-points of its own for the field's response, spin-polarised): 51 min on 32 vCPUs (Intel Xeon).", "Together these used 28 vCPU-hours."]}}